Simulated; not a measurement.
{"formula": "K2AgGeBr6", "space_group": "P2_1/c", "property": "plasma frequency and Fermi velocity", "method": {"name": "r²SCAN+rVV10", "program": "The DFT code and BoltzTraP2 26.3.1", "known_error": "In our tests on 28 metals, its plasma frequencies missed the measured ones by 13% in the median and were mostly too high, most of all in the magnets Fe and FeSn, at 1.7 and 2.6 times the measured."}, "notes": ["BoltzTraP2 interpolated the bands from 275 irreducible k-points. The sums over the Fermi surface are at 300 K, without spin–orbit coupling. The plasma frequency is Drude's, unscreened. All electrons are taken to have one mean free path λ, which isn't calculated. Correlations that make electrons heavier are left out."], "caution": "The crystal's structure or ground state is in some doubt; see the notes after the results.", "values": {"plasma_frequency_eV": 2.02, "rms_fermi_velocity_1e5_m_per_s": 5.18, "resistivity_times_mean_free_path_1e-16_ohm_m2": 62.9, "lowest_plasma_frequency_eV": 1.88, "highest_plasma_frequency_eV": 2.15, "resistivity_times_mean_free_path_along_best_axis_1e-16_ohm_m2": 59.6, "resistivity_times_mean_free_path_along_worst_axis_1e-16_ohm_m2": 69.8}, "structure": {"cell": {"a": 7.341, "b": 7.602, "c": 12.816, "beta": 124.69}, "sites": [["K", "4e", 0.2283, 0.0674, 0.75], ["Ag", "2a", 0, 0, 0], ["Ge", "2d", 0.5, 0, 0.5], ["Br", "4e", 0.1698, 0.1976, 0.4625], ["Br", "4e", 0.2704, 0.7099, 0.4658], ["Br", "4e", 0.3275, 0.0053, 0.2547]], "relaxed_in": "r²SCAN+rVV10", "starting_structure": "a calculated one from the Open Quantum Materials Database"}, "ground_state": {"method": "r²SCAN+rVV10", "program": "dft", "energy_above_hull_meV_per_atom": 29, "magnetic_order": "none"}, "notes_on_the_results": {"notes": ["The plasma frequency is 2.15 eV normal to the ab plane, 2.03 along b and 1.88 along a, with a root mean square of 2.02. On their own k-mesh, these sums have 0.17 states per eV and atom at the Fermi level.", "The resistivity times λ is 59.6 × 10⁻¹⁶ Ω m² normal to the ab plane, 60.5 along b and 69.8 along a, with a harmonic mean of 62.9.", "The remaining notes are on the crystal's structure and ground state.", "In our runs, under 1% of the halogen-rich crystals that began from a measured structure were metals without moments. So the real crystal may distort, split its valences or take moments, and have a gap, though HSE06 seldom opened one in such a metal's own structure."]}, "run_times": {"this_property": ["r²SCAN+rVV10 single point with band energies, 5 runs (20 atoms, 72 k-points): from 24 s (bands at 45 k-points) to 81 s (bands at 320 k-points) on 16 vCPUs, summing to 4.2 min.", "BoltzTraP2, band interpolation and Boltzmann transport, 3 runs (20 atoms, 2 bands): from 2 s (45 irreducible k-points) to 3 s (104 irreducible k-points) on 4 vCPUs (Intel Xeon), summing to 7 s.", "Together these used 68 vCPU-minutes."]}}